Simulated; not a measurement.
{"molecule": "SiCl2I2", "what": "The cross section and rate for the ionisation of dichlorodiiodosilane by electrons, with its polarisability, in the gas", "formula": "Cl2I2Si", "about": "Each species is calculated as one molecule in vacuum, in its lowest form found. Molecules are chosen to fill series, and some have never been made.", "series": ["The ions of MCl2I2, in the gas", "The ions of SiI2X2, in the gas", "The ions of SiCl2X2, in the gas", "The ions of SiClₙI2, in the gas", "The ions of SiCl₄₋ₙIₙ, in the gas", "The ions of SiCl2Iₙ, in the gas"], "method": {"structure": "The lowest form found of the neutral, a singlet, from starts that the learned potential OrbMol-v2 proposed. It was relaxed in ωB97X-D3(BJ), in PySCF.", "cross_section": "The binary-encounter-Bethe (BEB) model of Kim and Rudd (Phys. Rev. A 50, 3954), a formula with no fitted constant, on the binding and kinetic energies of Hartree–Fock orbitals from PySCF 2.15.1. Those are in def2-TZVP. The level with the largest share (92%) of the orbital that ωB97X-D3(BJ)'s ion lacks is moved to ωB97M-V's vertical ionisation energy, as is any that lies above that, and the others keep Hartree–Fock's energies, which are often too deep. The rates depend strongly on those levels, so they're rougher than the peak. It's the total over all the ions that a collision gives, but leaves out excitation followed by autoionisation. Orbitals of like energies are listed together. Atoms beyond Ne have that basis uncontracted, and SBKJC core potentials, after Huo and Kim (Chem. Phys. Lett. 319, 576). Ionisation from those cores is left out.", "on_G₀W₀'s_levels": "The same sum, on ωB97X-D3(BJ)'s orbitals in that basis, with their binding energies from PySCF's G₀W₀ (density-fitted, by analytic continuation), and with no level moved. Each estimates a band of the photoelectron spectrum, without spin–orbit coupling, though beyond about 20 eV a real band often breaks up into satellites. Levels that DFT puts deeper than 40 eV only keep DFT's energies, and are marked so. A level's make-up is Löwdin's, in the free atoms' orbitals.", "dipole_and_polarisability": "ωB97M-V without its VV10 term, in PySCF, with all electrons in x2c-TZVPPall and diffuse functions. The polarisability is the electronic part alone, from the dipole in small static fields."}, "checks_against_measurements": ["On 13 measured peak cross sections of main-group molecules (etchants, CO2 and halides of Si, Ga, Ge and Sn), BEB on Hartree–Fock's levels is off by a mean of 1.54 Å² (20.6%), and it misses the limits that were set beforehand (20% in values, 50% in their differences, and 85% of those with the right sign). Its mean signed error is -9.8%, and its largest is 3.71 Å². Its differences between related molecules are 38% off, and 10 of the 11 that are clearly not zero have the right sign. On those 13, BEB on G₀W₀'s levels is off by 22.7%, and misses the limits too. On 7 more (alcohols, oxides of nitrogen and C2H2), which are too few to judge, the two are off by 12.5% and 20.6%, or 16.1% and 19.5% with a rough value for SiMe4.", "The rates, and the cross sections away from the peak, aren't checked.", "On 240 measured photoelectron bands up to 20 eV, of 50 small closed-shell molecules with no metal (matched in order), G₀W₀ is off by a mean of 0.24 eV (1.6%) and at most 1.0 eV, which passes the limit of 3% that was set beforehand. On 58 measured first bands of closed shells, many with heavy atoms, G₀W₀ is off by a mean of 0.15 eV (1.3%) and at most 0.5 eV, which passes the limit of 3% that was set beforehand. Radicals' aren't checked.", "On 16 measured polarisabilities (of hydrides, halides, three metallocenes and OsO4), ωB97M-V is off by a mean of 0.31 Å³ (3.6%), which passes the limit of 6% that was set beforehand, as do its trends. It had no case like this one, so this counts as unchecked."], "vertical_ionisation_energy_eV": {"ωB97M-V": 9.74, "PBE0-D3(BJ)": 9.46, "r²SCAN-D4": 9.32, "B2GP-PLYP-D3(BJ)": 9.6, "CCSD(T)": 9.73}, "Hartree–Fock_orbitals_[binding_eV,kinetic_eV,electrons]": [[10.4, 14.3, 2, "moved to the ionisation energy"], [10.6, 14.4, 2], [11.0, 14.4, 2], [11.3, 13.4, 2], [12.0, 18.8, 2], [13.1, 24.0, 2], [13.3, 20.3, 2], [13.6, 22.4, 2], [15.0, 17.6, 4], [15.8, 21.7, 2], [18.8, 16.4, 2], [24.9, 10.5, 2], [25.7, 9.7, 2], [30.3, 14.9, 2], [31.2, 12.8, 2]], "BEB_cross_section_Å²": {"10 eV": 0.0543, "12 eV": 0.984, "15 eV": 3.65, "20 eV": 8.4, "30 eV": 14.1, "50 eV": 17.9, "70 eV": 18.1, "100 eV": 16.9, "200 eV": 12.6, "500 eV": 7.02, "1000 eV": 4.16}, "its_peak": {"eV": 62, "Å²": 18.2}, "BEB_rate_coefficient_for_Maxwellian_electrons_m³_per_s": {"kT = 2 eV": {"value": 5.7e-16, "with_the_methods'_highest_and_lowest_ionisation_energies": [5.7e-16, 6.4e-16]}, "kT = 3 eV": {"value": 4.7e-15, "with_the_methods'_highest_and_lowest_ionisation_energies": [4.7e-15, 5e-15]}, "kT = 5 eV": {"value": 3e-14, "with_the_methods'_highest_and_lowest_ionisation_energies": [3e-14, 3.1e-14]}, "kT = 10 eV": {"value": 1.4e-13, "with_the_methods'_highest_and_lowest_ionisation_energies": [1.4e-13, 1.5e-13]}}, "on_G₀W₀'s_levels": {"G₀W₀_levels_[binding_eV,kinetic_eV,electrons,make-up]": [[10.0, 14.6, 2, "97% I 5p"], [10.2, 15.0, 2, "92% I 5p"], [10.5, 15.4, 2, "83% I 5p"], [10.8, 13.8, 2, "92% I 5p"], [11.5, 19.7, 2, "51% I 5p, 43% Cl 3p"], [12.3, 23.8, 2, "91% Cl 3p"], [12.6, 21.6, 4, "82% Cl 3p"], [14.0, 16.9, 4, "47% Cl 3p, 25% I 5p"], [14.8, 21.5, 2, "75% Cl 3p"], [17.4, 16.0, 2, "40% Cl 3p, 22% Si 3s"], [21.5, 10.7, 2, "85% I 5s"], [22.3, 10.1, 2, "73% I 5s"], [25.6, 15.0, 2, "85% Cl 3s"], [26.4, 12.5, 2, "74% Cl 3s"]], "BEB_cross_section_Å²": {"10 eV": 0.00246, "12 eV": 1.22, "15 eV": 4.44, "20 eV": 9.65, "30 eV": 15.9, "50 eV": 19.9, "70 eV": 20.0, "100 eV": 18.5, "200 eV": 13.7, "500 eV": 7.57, "1000 eV": 4.47}, "its_peak": {"eV": 60, "Å²": 20.1}, "BEB_rate_coefficient_for_Maxwellian_electrons_m³_per_s": {"kT = 2 eV": 6.8e-16, "kT = 3 eV": 5.5e-15, "kT = 5 eV": 3.4e-14, "kT = 10 eV": 1.6e-13}, "agreement": "Its first level, at 9.99 eV, is within 1% of ωB97M-V's vertical ionisation energy without its spin–orbit shift. Its peak is 10% above that on Hartree–Fock's levels, and its rate at kT = 3 eV is 18% above theirs."}, "in_ωB97M-V": {"dipole_moment_D": 0.48, "mean_polarisability_Å³": 17.8}, "atoms_in_ωB97X-D3(BJ)_Å": "Si 0.000 0.000 0.000; Cl 1.486 -1.101 -0.830; Cl 0.636 1.918 0.168; I -0.513 -0.862 2.170; I -1.931 -0.077 -1.408", "run_times": ["ωB97X-D3(BJ) relaxations of a neutral species, with its vibrations, and its single points in four functionals and with spin–orbit coupling, and its ions at that structure, its Hartree–Fock orbitals and its dipole in small fields, in PySCF (5 atoms): 477 s on 8 vCPUs (Intel Xeon).", "ωB97X-D3(BJ) single points of a neutral and its cation, with the neutral's Hartree–Fock orbitals and G0W0 levels, in PySCF (5 atoms): 121 s on 4 vCPUs (AMD EPYC)."]}